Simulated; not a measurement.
{"formula": "CuNiF2", "space_group": "R-3m", "property": "lattice thermal conductivity", "of": {"temperature_K": 300}, "method": {"name": "harmonic phonons by finite displacements in r²SCAN+U+rVV10", "program": "Our DFT code for the forces and phonopy 4.13 for the interpolation, with our own scripts for the force constants and sums", "known_error": "In our tests of r²SCAN, 11 of 136 crystals with a measured structure had an imaginary mode, and in 7 crystals whose lowest mode was at 20i to 73i cm⁻¹, VASP's lay within 9 cm⁻¹ of it."}, "notes": ["The electrons are smeared by 0.15 eV, which weakens any anomaly that comes from the Fermi surface.", "r²SCAN can invent an imaginary mode in a magnetic metal: in our test it gave a stable ferromagnet (hcp Co) a large one, in two programs.", "The k-points can move a metal's low modes far: in our tests a denser mesh raised one by half in one metal, and made a large imaginary one real in another.", "Wavevectors q are in the reciprocal axes of the conventional cell.", "The remaining notes are on the crystal's structure and ground state.", "r²SCAN+U+rVV10 can choose the wrong magnetic order, or give one to a crystal that really has none."], "caution": "Some of these results are doubtful; see the notes after them.", "values": {"conductivity_W_per_m_K": null}, "structure": {"cell": {"a": 2.858, "c": 23.478}, "sites": [["Cu", "3a", 0, 0, 0], ["Ni", "3b", 0, 0, 0.5], ["F", "6c", 0, 0, 0.1203]], "relaxed_in": "r²SCAN+U+rVV10 (U = 2.4 eV on Ni)", "starting_structure": "a calculated one from the Alexandria database"}, "ground_state": {"method": "r²SCAN+U+rVV10", "program": "our DFT code", "energy_above_hull_meV_per_atom": 529, "magnetic_order": "ferromagnetic", "kind_of_order_is_decided_in_this_method": false}, "notes_on_the_results": {"notes": ["No conductivity was calculated, since the Boltzmann equation needs every phonon to be real.", "The imaginary modes weren't calculated again with more k-points, although too few can make one where the bands are steep.", "There are imaginary modes at 6 of the 8 wavevectors that were calculated. The lowest calculated mode is 82i cm⁻¹ at q = (0, 1/2, 1). It has 100% of its kinetic energy on Cu, and moves the atoms mostly perpendicular to c. Cu moves furthest. So the crystal, as calculated, would distort at 0 K, unless zero-point motion prevents it. Heat can make such a structure stable, which harmonic phonons can't show.", "The remaining notes are on the crystal's structure and ground state.", "The magnetic order is undecided, since the lowest states are too close to rank with confidence.", "The crystal comes out as a metal with its U, which suits insulators: a U favours moments, and an order of charges or orbitals that would open a gap can be missed."]}, "run_times": {"this_property": ["Our DFT code, r²SCAN+U+rVV10 single point, 34 runs (spin-polarised): from 10 s (4 atoms, 3,200 k-points) to 4.8 min (16 atoms, 800 k-points) on 16 vCPUs, summing to 63 min.", "phonopy, phonon spectrum and thermal properties from given force constants (4 atoms): 1 s on 4 vCPUs (Intel Xeon).", "phonopy, phonon density of states from given force constants (4 atoms): 1 s on 4 vCPUs (Intel Xeon).", "Together these used 17 vCPU-hours."]}}